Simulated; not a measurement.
{"formula": "RhI2Br", "space_group": "C2/m", "property": "band gap", "method": {"name": "HSE06, without phonons or spin–orbit coupling, but for the values that name the coupling", "program": "dft", "known_error": "In our tests on 13 compounds of Ru, Rh or Os without moments, to which it gave under 2.3 eV, HSE06's gap was always wider than the measured one, by 0.35 eV on average."}, "notes": ["HSE06's band edges were sought on its k-mesh, at points where the ground state's bands lie at or near their edges, and where its own levels pointed to a narrower gap. So a place that symmetry doesn't fix is usually taken from those bands, and is only rough.", "The change that spin–orbit coupling makes to the gap is from HSE06 made self-consistent with it.", "Coordinates of k are in the reciprocal axes of the conventional cell."], "structure": {"cell": {"a": 6.719, "b": 11.364, "c": 6.748, "beta": 108.17}, "sites": [["Rh", "4g", 0, 0.1636, 0], ["I", "8j", 0.2451, 0.3255, 0.2326], ["Br", "4i", 0.2108, 0, 0.2241]], "relaxed_in": "r²SCAN+rVV10", "starting_structure": "a calculated one, made by putting other elements into a structure from the Materials Project or the Crystallography Open Database and relaxing it with the learned potential PET-OMat"}, "values": {"band_gap_eV": 1.78, "gap_type": "indirect", "valence_top_at": "near k = (0.26, 1, −0.21)", "conduction_bottom_at": "near k = (0.11, 1, 0.39)", "least_direct_gap_eV": 2.13, "least_direct_gap_at": "zone-boundary point k = (0, 1, 0)", "band_gap_with_spin_orbit_eV": 1.72, "least_direct_gap_with_spin_orbit_eV": 2.02}, "ground_state": {"method": "r²SCAN+rVV10", "program": "dft", "energy_above_hull_meV_per_atom": 4, "band_gap_eV": 1.04, "band_gap_with_spin_orbit_eV": 1.03, "magnetic_order": "none"}, "run_times": {"this_property": ["HSE06 single point with band energies, 2 runs (8 atoms): 23 s (3×3×3 k-mesh, bands at 3 k-points) and 32 s (4×4×4 k-mesh, bands at 5 k-points) on 16 vCPUs (Intel Xeon).", "HSE06+SOC single point with band energies (8 atoms, 3×3×3 k-mesh, bands at 3 k-points): 48 s on 16 vCPUs (AMD EPYC).", "Together these used 27 vCPU-minutes."]}}